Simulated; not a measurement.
{"formula": "NaMnBr5", "space_group": "P-1", "property": "band gap", "method": {"name": "HSE06, without phonons or spin–orbit coupling", "program": "dft", "known_error": "In our tests on 44 magnetic insulators of 3d metals, HSE06 missed the measured gap, mostly an edge of absorption, by 0.7 eV on average, and was usually too wide."}, "notes": ["The least direct gap is taken within one spin.", "HSE06 can hold up moments and open a false gap in a compound that is really a metal, as many with one d electron or a mixed valence are.", "Coordinates of k are in the reciprocal axes of the conventional cell.", "The remaining notes are on the crystal's structure and ground state.", "r²SCAN+U+rVV10 can choose the wrong magnetic order, or give one to a crystal that really has none."], "structure": {"cell": {"a": 6.538, "b": 7.263, "c": 9.379, "alpha": 109.4, "beta": 92.1, "gamma": 111.17}, "sites": [["Na", "2i", 0.4019, 0.6469, 0.2177], ["Mn", "1a", 0, 0, 0], ["Mn", "1b", 0, 0, 0.5], ["Br", "2i", 0.0476, 0.6924, 0.8155], ["Br", "2i", 0.0839, 0.873, 0.2077], ["Br", "2i", 0.2746, 0.3591, 0.5608], ["Br", "2i", 0.2997, 0.889, 0.569], ["Br", "2i", 0.4029, 0.2239, 0.0343]], "relaxed_in": "r²SCAN+U+rVV10 (U = 1.7 eV on Mn)", "starting_structure": "a calculated one from the Alexandria database"}, "values": {"band_gap_eV": 0.48, "gap_type": "indirect", "valence_top_at": "zone-boundary point k = (0, 0.5, −0.5)", "conduction_bottom_at": "zone-boundary point k = (0.5, −0.5, 0)", "least_direct_gap_eV": 0.68, "least_direct_gap_at": "zone-boundary point k = (0, 0.5, −0.5)", "sizes_of_the_largest_moments_within_atomic_spheres_μB": {"Mn": 3.91, "Br": 0.33}}, "ground_state": {"method": "r²SCAN+U+rVV10", "program": "dft", "energy_above_hull_meV_per_atom": 133, "band_gap_eV": 0.07, "magnetic_order": "ferromagnetic"}, "notes_on_the_results": {"notes": ["Both edges belong to the majority spin.", "The remaining notes are on the crystal's structure and ground state.", "The crystal's relaxation began in space group C2/c with 14 atoms in the primitive cell, and didn't keep that symmetry."]}, "run_times": {"this_property": ["HSE06 single point with band energies, 3 runs (14 atoms, 24 k-points, spin-polarised): from 37 s (bands at 8 k-points) to 49 s (bands at 7 k-points) on 16 vCPUs, summing to 2.2 min.", "PBEsol+U single point, 6 runs (14 atoms, 8 k-points, spin-polarised): 7 to 11 s each on 4 vCPUs (Intel Xeon), summing to 55 s.", "PBEsol+U search for the lowest filling of the orbitals (14 atoms, 8 k-points, spin-polarised, light settings): 18 s on 4 vCPUs (Intel Xeon).", "Together these used 40 vCPU-minutes."]}}